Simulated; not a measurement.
{"formula": "BAs", "space_group": "F-43m", "property": "the elastic constants, and the bulk, shear and Young's moduli", "method": {"name": "small strains, starting from the crystal as relaxed in RPBE", "program": "our DFT code", "run_in": "RPBE", "as_run": ["Our DFT code strained the relaxed crystal, in RPBE."], "in_general": "The cell is strained slightly along each independent direction, its atoms are relaxed, and the elastic constants are read from the stresses, in the ground state's own method and magnetic order. The moduli are Hill's means for a dense polycrystal at 0 K. They say how a perfect crystal gives at first, and nothing of when it yields or breaks. Our DFT code, VASP or ABINIT gives the forces and stresses, and our own scripts fit the constants to them. Outside our DFT code they also relax the atoms, and they correct VASP's stress for its cutoff."}, "notes": ["Our DFT code strained the relaxed crystal, in RPBE."], "structure": {"cell": {"a": 4.841}, "sites": [["B", "4a", 0, 0, 0], ["As", "4c", 0.25, 0.25, 0.25]], "relaxed_in": "RPBE", "starting_structure": "a measured one from the Crystallography Open Database"}, "values": {"bulk_modulus_in_GPa": 125, "shear_modulus_in_GPa": 123, "Young's_modulus_in_GPa": 277}, "notes_on_the_results": {"notes": ["Elastic constants in GPa (atoms relaxed under strains of about 1%): C₁₁ = 258, C₁₂ = 58.2, C₄₄ = 141.", "A polycrystal, by Hill's mean: bulk modulus 125 GPa, shear modulus 123 GPa, Young's modulus 277 GPa, Poisson's ratio 0.13."]}, "run_times": {"this_calculation": ["Our DFT code, RPBE relaxation in a fixed cell for the elastic constants, 2 runs (2 atoms, 9×9×9 k-mesh, 3 steps): 5 s each on 4 vCPUs (Intel Xeon)."]}}